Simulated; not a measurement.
{"material": "monolayer HfS₂ on Al(111)", "family": "contacts to monolayer semiconductors", "design": {"channel": "HfS2", "contact": "Al", "face": null}, "system": "monolayer HfS₂ on Al(111)", "channel": "HfS₂", "contact": "Al", "contact_structure": "fcc", "contact_face": "(111)", "method": "One unstrained sheet on a slab of the contact, relaxed in r²SCAN+rVV10 by our DFT code, with 0.1 eV of Gaussian smearing, from a structure that the learned potential PET-MAD had chosen and relaxed. The Fermi level and the electrostatic potential are from r²SCAN+rVV10 single points in our DFT code. The work of separation is from r²SCAN+rVV10 single points on the whole and its two parts, in our DFT code. The free sheet's HSE06 band edges, from our DFT code, with corrections for spin–orbit coupling and the k-mesh from r²SCAN+rVV10 in VASP 6.6.1 (our patched build), are placed by the electrostatic potential at the sheet's innermost atoms. The values are the cells' weighted mean. The sheet can shift the work function even of this contact's underside, so that is taken from a single point on each bare slab, with the contact's atoms left in place, in r²SCAN+rVV10 in our DFT code. The change in the vacuum level is counted from that bare underside too, so it includes any change that the sheet makes by moving the contact's top atoms.", "check_against_measurements": {"summary": "Against published spectra of 18 monolayers on clean conductors (such as those of Bruix et al.), hole barriers were 0.20 eV off (root mean square, and 0.64 at worst), and the change from one channel to another 0.13 eV off, while three monolayer transistors' electron barriers (Xing et al. and Liu et al.) were 0.16 to 0.63 eV under the calculated ones. The change from one contact to another is much less sure: in those spectra it was 0.23 eV off, no better than predicting no change (0.20), and in devices, mostly of thicker flakes that were calculated as one sheet, it was 0.34 eV off against 0.42, a gain that rests on one laboratory's series, with only 5 of 14 large calculated changes measured at half their size or more. One more measured contact gave no result, as its relaxation didn't settle. A later comparison, with one spectrum each of MoSSe, WSSe, PtTe₂, phosphorene, arsenene and PbI₂ (such as that of Sakano et al.), was worse: their hole barriers were 0.38 eV off (0.73 for phosphorene), and a change of channel 0.41 eV, against 0.73 for predicting none. Beyond those, only the dichalcogenides of Mo and W, PtSe₂, InSe and GaSe were compared. The other properties, the metallic compounds and most of the other contacts weren't.", "properties": {"electron barrier": {"bar": "missed, with an error of 0.23 eV in a change of contact in spectra, against 0.20 for predicting no change, though it met the bar in devices and, over all the spectra, for a change of channel", "least_change_taken_as_resolved": "0.45 eV"}, "hole barrier": {"bar": "missed, with an error of 0.23 eV in a change of contact in spectra, against 0.20 for predicting no change, though it met the bar in devices and, over all the spectra, for a change of channel", "least_change_taken_as_resolved": "0.45 eV"}}, "failed": {"a barrier's change between two contacts, against spectra": "an error in a change of 0.23 eV, against a bar of 0.40 and 0.20 for predicting no change, though it beat that against devices"}}, "limits": "This is an ideal, clean and static contact to an undoped sheet, unlike a metal that is evaporated straight onto one. The free sheet's edges are moved rigidly, which leaves out the contact's screening of the gap and the mixing of their states. Barriers read from transistors can be far lower. Only pure Fe, Co and Ni have spin, and no charge density wave is looked for, though a contact's free top layer can relax into one. A thin slab's work function and the change in its vacuum level swing with its thickness, and the sheet can settle differently on each slab. Here the two slabs' changes are 0.01 eV apart (0.3% of the work function).", "definitions": "The electron barrier is the sheet's conduction edge less the Fermi level, and the hole barrier the Fermi level less its valence edge. The spacing is between the two facing planes of atoms. The work of separation parts the two without letting either relax.", "free_sheet": {"structure": "1T", "lattice_A": [3.633, 3.633], "ionisation_energy_eV": 6.946, "electron_affinity_eV": 4.893}, "values": {"electron_barrier_eV": null, "hole_barrier_eV": null, "work_function_of_slab_underside_eV": 4.15, "vacuum_level_change_on_adding_sheet_eV": 0.942, "rigid_work_of_separation_J_per_m2": 0.508, "spacing_between_outer_planes_A": 2.832}, "cells": [{"contact_thickness": "4 planes", "contact_strains": [-0.0161, -0.0161], "area_A2": 80.02, "weight": 0.5, "values": {"electron_barrier_eV": null, "hole_barrier_eV": null, "work_function_of_slab_underside_eV": 4.133, "vacuum_level_change_on_adding_sheet_eV": 0.935, "rigid_work_of_separation_J_per_m2": 0.516, "spacing_between_outer_planes_A": 2.806}, "largest_force_eV_per_A": 0.033, "structure_from_learned_potential": {"cell_A": [[-1.817, 9.439, 0.0], [-7.266, -6.293, 0.0], [0.0, 0.0, 26.794]], "symbols": ["Hf", "S", "S", "Hf", "S", "S", "Hf", "S", "S", "Hf", "S", "S", "Hf", "S", "S", "Hf", "S", "S", "Hf", "S", "S", "Al", "Al", "Al", "Al", "Al", "Al", "Al", "Al", "Al", "Al", "Al", "Al", "Al", "Al", "Al", "Al", "Al", "Al", "Al", "Al", "Al", "Al", "Al", "Al", "Al", "Al", "Al", "Al", "Al", "Al", "Al", "Al", "Al", "Al", "Al", "Al", "Al", "Al", "Al", "Al", "Al", "Al", "Al", "Al", "Al", "Al", "Al", "Al"], "positions_A": [[-10.965, 1.579, 18.37], [-10.977, 3.682, 19.794], [-9.138, 2.676, 16.876], [-12.79, 4.729, 18.352], [-12.781, 6.838, 19.756], [-10.951, 5.748, 16.875], [-9.141, 4.741, 18.419], [-9.137, 6.862, 19.775], [-7.384, 5.778, 16.849], [-10.96, 7.906, 18.346], [-10.945, 9.985, 19.772], [-9.158, 8.929, 16.838], [-5.505, 4.733, 18.32], [-5.531, 6.827, 19.75], [-3.68, 5.797, 16.863], [-7.335, 7.891, 18.309], [-7.328, 9.966, 19.763], [-5.463, 8.927, 16.846], [-9.122, 11.022, 18.331], [-9.119, 13.116, 19.773], [-7.323, 12.075, 16.845], [-0.026, -0.018, 14.337], [-0.89, 4.718, 14.023], [-1.811, 2.139, 14.343], [-2.772, -0.502, 14.214], [-3.634, -3.145, 13.948], [-2.753, 6.83, 14.007], [-3.624, 4.204, 13.972], [-4.545, 1.591, 13.996], [-5.456, -1.047, 13.938], [-6.315, -3.681, 14.266], [-6.365, 3.66, 14.019], [-7.289, 1.051, 13.97], [-7.569, 2.622, 11.686], [-6.661, -2.098, 11.686], [-0.303, 1.573, 11.686], [-1.211, -1.049, 11.686], [-3.936, 5.768, 11.686], [-1.211, 6.293, 11.686], [-2.119, 3.671, 11.686], [-3.028, 1.049, 11.686], [-3.936, -1.573, 11.686], [-4.844, -4.195, 11.686], [-4.844, 3.146, 11.686], [-5.753, 0.524, 11.686], [-6.055, 2.098, 9.348], [-5.147, -2.622, 9.348], [-7.872, 4.195, 9.348], [-1.514, 7.866, 9.348], [-2.422, 5.244, 9.348], [-6.964, -0.524, 9.348], [-0.606, 3.146, 9.348], [-1.514, 0.524, 9.348], [-2.422, -2.098, 9.348], [-5.147, 4.72, 9.348], [-3.33, 2.622, 9.348], [-4.239, 0.0, 9.348], [-4.542, 1.573, 7.0], [-5.45, 6.293, 7.0], [-6.358, 3.671, 7.0], [-7.266, 1.049, 7.0], [-0.908, 4.72, 7.0], [-5.45, -1.049, 7.0], [-6.358, -3.671, 7.0], [0.0, 0.0, 7.0], [-2.725, 6.817, 7.0], [-3.633, 4.195, 7.0], [-1.817, 2.098, 7.0], [-2.725, -0.524, 7.0]]}, "structure_after_dft": {"cell_A": [[-1.817, 9.439, 0.0], [-7.266, -6.293, 0.0], [0.0, 0.0, 26.794]], "symbols": ["Hf", "S", "S", "Hf", "S", "S", "Hf", "S", "S", "Hf", "S", "S", "Hf", "S", "S", "Hf", "S", "S", "Hf", "S", "S", "Al", "Al", "Al", "Al", "Al", "Al", "Al", "Al", "Al", "Al", "Al", "Al", "Al", "Al", "Al", "Al", "Al", "Al", "Al", "Al", "Al", "Al", "Al", "Al", "Al", "Al", "Al", "Al", "Al", "Al", "Al", "Al", "Al", "Al", "Al", "Al", "Al", "Al", "Al", "Al", "Al", "Al", "Al", "Al", "Al", "Al", "Al", "Al"], "positions_A": [[-10.97, 1.58, 18.33], [-10.969, 3.679, 19.754], [-9.141, 2.668, 16.822], [-12.789, 4.724, 18.328], [-12.78, 6.831, 19.734], [-10.958, 5.751, 16.822], [-9.143, 4.739, 18.369], [-9.148, 6.846, 19.748], [-7.367, 5.782, 16.824], [-10.966, 7.892, 18.319], [-10.958, 9.982, 19.742], [-9.154, 8.928, 16.835], [-5.508, 4.732, 18.304], [-5.521, 6.828, 19.733], [-3.689, 5.787, 16.839], [-7.333, 7.885, 18.306], [-7.332, 9.971, 19.751], [-5.488, 8.929, 16.826], [-9.132, 11.023, 18.32], [-9.135, 13.121, 19.747], [-7.332, 12.073, 16.836], [-0.002, -0.024, 14.236], [-0.89, 4.718, 13.968], [-1.813, 2.122, 14.23], [-2.735, -0.51, 14.05], [-3.625, -3.144, 13.94], [-2.727, 6.81, 13.965], [-3.632, 4.198, 13.95], [-4.546, 1.584, 13.96], [-5.445, -1.045, 13.932], [-6.327, -3.673, 14.13], [-6.362, 3.662, 13.976], [-7.269, 1.038, 13.943], [-7.569, 2.622, 11.659], [-6.661, -2.098, 11.659], [-0.303, 1.573, 11.659], [-1.211, -1.049, 11.659], [-3.936, 5.768, 11.659], [-1.211, 6.293, 11.659], [-2.119, 3.671, 11.659], [-3.028, 1.049, 11.659], [-3.936, -1.573, 11.659], [-4.844, -4.195, 11.659], [-4.844, 3.146, 11.659], [-5.753, 0.524, 11.659], [-6.055, 2.098, 9.402], [-5.147, -2.622, 9.402], [-7.872, 4.195, 9.402], [-1.514, 7.866, 9.402], [-2.422, 5.244, 9.402], [-6.964, -0.524, 9.402], [-0.606, 3.146, 9.402], [-1.514, 0.524, 9.402], [-2.422, -2.098, 9.402], [-5.147, 4.72, 9.402], [-3.33, 2.622, 9.402], [-4.239, 0.0, 9.402], [-4.542, 1.573, 7.076], [-5.45, 6.293, 7.076], [-6.358, 3.671, 7.076], [-7.266, 1.049, 7.076], [-0.908, 4.72, 7.076], [-5.45, -1.049, 7.076], [-6.358, -3.671, 7.076], [0.0, 0.0, 7.076], [-2.725, 6.817, 7.076], [-3.633, 4.195, 7.076], [-1.817, 2.098, 7.076], [-2.725, -0.524, 7.076]]}}, {"contact_thickness": "5 planes", "contact_strains": [-0.0161, -0.0161], "area_A2": 80.02, "weight": 0.5, "values": {"electron_barrier_eV": null, "hole_barrier_eV": null, "work_function_of_slab_underside_eV": 4.167, "vacuum_level_change_on_adding_sheet_eV": 0.949, "rigid_work_of_separation_J_per_m2": 0.5, "spacing_between_outer_planes_A": 2.858}, "largest_force_eV_per_A": 0.032, "structure_from_learned_potential": {"cell_A": [[-1.817, 9.439, 0.0], [-7.266, -6.293, 0.0], [0.0, 0.0, 29.148]], "symbols": ["Hf", "S", "S", "Hf", "S", "S", "Hf", "S", "S", "Hf", "S", "S", "Hf", "S", "S", "Hf", "S", "S", "Hf", "S", "S", "Al", "Al", "Al", "Al", "Al", "Al", "Al", "Al", "Al", "Al", "Al", "Al", "Al", "Al", "Al", "Al", "Al", "Al", "Al", "Al", "Al", "Al", "Al", "Al", "Al", "Al", "Al", "Al", "Al", "Al", "Al", "Al", "Al", "Al", "Al", "Al", "Al", "Al", "Al", "Al", "Al", "Al", "Al", "Al", "Al", "Al", "Al", "Al", "Al", "Al", "Al", "Al", "Al", "Al", "Al", "Al", "Al", "Al", "Al", "Al"], "positions_A": [[-6.943, 4.577, 20.72], [-6.944, 6.677, 22.148], [-5.15, 5.678, 19.204], [-8.773, 7.731, 20.745], [-8.774, 9.852, 22.109], [-6.972, 8.753, 19.221], [-5.123, 7.739, 20.734], [-5.14, 9.846, 22.121], [-3.351, 8.782, 19.201], [-6.953, 10.902, 20.682], [-6.93, 12.981, 22.112], [-5.135, 11.917, 19.186], [-1.498, 7.733, 20.648], [-1.511, 9.816, 22.096], [0.333, 8.802, 19.196], [-3.335, 10.869, 20.676], [-3.334, 12.962, 22.116], [-1.46, 11.935, 19.214], [-5.118, 14.014, 20.659], [-5.109, 16.11, 22.096], [-3.285, 15.032, 19.191], [-0.013, 0.006, 16.3], [-0.914, 4.756, 16.474], [-1.823, 2.114, 16.312], [-2.718, -0.549, 16.393], [-3.63, -3.19, 16.651], [-2.734, 6.816, 16.29], [-3.648, 4.192, 16.282], [-4.531, 1.562, 16.32], [-5.428, -1.034, 16.684], [-6.402, -3.666, 16.677], [-6.384, 3.67, 16.367], [-7.26, 1.055, 16.328], [-7.569, 2.622, 14.028], [-6.661, -2.098, 14.028], [-0.303, 1.573, 14.028], [-1.211, -1.049, 14.028], [-3.936, 5.768, 14.028], [-1.211, 6.293, 14.028], [-2.119, 3.671, 14.028], [-3.028, 1.049, 14.028], [-3.936, -1.573, 14.028], [-4.844, -4.195, 14.028], [-4.844, 3.146, 14.028], [-5.753, 0.524, 14.028], [-6.055, 2.098, 11.694], [-5.147, -2.622, 11.694], [-7.872, 4.195, 11.694], [-1.514, 7.866, 11.694], [-2.422, 5.244, 11.694], [-6.964, -0.524, 11.694], [-0.606, 3.146, 11.694], [-1.514, 0.524, 11.694], [-2.422, -2.098, 11.694], [-5.147, 4.72, 11.694], [-3.33, 2.622, 11.694], [-4.239, 0.0, 11.694], [-4.542, 1.573, 9.352], [-5.45, 6.293, 9.352], [-6.358, 3.671, 9.352], [-7.266, 1.049, 9.352], [-0.908, 4.72, 9.352], [-5.45, -1.049, 9.352], [-6.358, -3.671, 9.352], [0.0, 0.0, 9.352], [-2.725, 6.817, 9.352], [-3.633, 4.195, 9.352], [-1.817, 2.098, 9.352], [-2.725, -0.524, 9.352], [-3.028, 1.049, 7.0], [-3.936, 5.768, 7.0], [-4.844, 3.146, 7.0], [-5.753, 0.524, 7.0], [-6.661, -2.098, 7.0], [-3.936, -1.573, 7.0], [-4.844, -4.195, 7.0], [-7.569, 2.622, 7.0], [-1.211, 6.293, 7.0], [-2.119, 3.671, 7.0], [-0.303, 1.573, 7.0], [-1.211, -1.049, 7.0]]}, "structure_after_dft": {"cell_A": [[-1.817, 9.439, 0.0], [-7.266, -6.293, 0.0], [0.0, 0.0, 29.148]], "symbols": ["Hf", "S", "S", "Hf", "S", "S", "Hf", "S", "S", "Hf", "S", "S", "Hf", "S", "S", "Hf", "S", "S", "Hf", "S", "S", "Al", "Al", "Al", "Al", "Al", "Al", "Al", "Al", "Al", "Al", "Al", "Al", "Al", "Al", "Al", "Al", "Al", "Al", "Al", "Al", "Al", "Al", "Al", "Al", "Al", "Al", "Al", "Al", "Al", "Al", "Al", "Al", "Al", "Al", "Al", "Al", "Al", "Al", "Al", "Al", "Al", "Al", "Al", "Al", "Al", "Al", "Al", "Al", "Al", "Al", "Al", "Al", "Al", "Al", "Al", "Al", "Al", "Al", "Al", "Al"], "positions_A": [[-6.939, 4.589, 20.73], [-6.944, 6.689, 22.149], [-5.14, 5.667, 19.22], [-8.771, 7.737, 20.743], [-8.761, 9.842, 22.137], [-6.964, 8.766, 19.22], [-5.123, 7.738, 20.735], [-5.133, 9.842, 22.137], [-3.326, 8.789, 19.237], [-6.946, 10.896, 20.712], [-6.936, 12.983, 22.139], [-5.129, 11.93, 19.233], [-1.494, 7.738, 20.703], [-1.498, 9.834, 22.131], [0.328, 8.794, 19.237], [-3.319, 10.878, 20.708], [-3.32, 12.974, 22.139], [-1.467, 11.939, 19.219], [-5.124, 14.029, 20.703], [-5.123, 16.124, 22.134], [-3.302, 15.063, 19.234], [0.0, -0.003, 16.306], [-0.908, 4.727, 16.356], [-1.82, 2.103, 16.299], [-2.715, -0.53, 16.344], [-3.635, -3.167, 16.481], [-2.728, 6.814, 16.304], [-3.639, 4.188, 16.289], [-4.533, 1.569, 16.298], [-5.434, -1.038, 16.573], [-6.377, -3.674, 16.542], [-6.366, 3.658, 16.335], [-7.263, 1.043, 16.315], [-7.569, 2.622, 13.999], [-6.661, -2.098, 13.999], [-0.303, 1.573, 13.999], [-1.211, -1.049, 13.999], [-3.936, 5.768, 13.999], [-1.211, 6.293, 13.999], [-2.119, 3.671, 13.999], [-3.028, 1.049, 13.999], [-3.936, -1.573, 13.999], [-4.844, -4.195, 13.999], [-4.844, 3.146, 13.999], [-5.753, 0.524, 13.999], [-6.055, 2.098, 11.689], [-5.147, -2.622, 11.689], [-7.872, 4.195, 11.689], [-1.514, 7.866, 11.689], [-2.422, 5.244, 11.689], [-6.964, -0.524, 11.689], [-0.606, 3.146, 11.689], [-1.514, 0.524, 11.689], [-2.422, -2.098, 11.689], [-5.147, 4.72, 11.689], [-3.33, 2.622, 11.689], [-4.239, 0.0, 11.689], [-4.542, 1.573, 9.378], [-5.45, 6.293, 9.378], [-6.358, 3.671, 9.378], [-7.266, 1.049, 9.378], [-0.908, 4.72, 9.378], [-5.45, -1.049, 9.378], [-6.358, -3.671, 9.378], [0.0, 0.0, 9.378], [-2.725, 6.817, 9.378], [-3.633, 4.195, 9.378], [-1.817, 2.098, 9.378], [-2.725, -0.524, 9.378], [-3.028, 1.049, 7.027], [-3.936, 5.768, 7.027], [-4.844, 3.146, 7.027], [-5.753, 0.524, 7.027], [-6.661, -2.098, 7.027], [-3.936, -1.573, 7.027], [-4.844, -4.195, 7.027], [-7.569, 2.622, 7.027], [-1.211, 6.293, 7.027], [-2.119, 3.671, 7.027], [-0.303, 1.573, 7.027], [-1.211, -1.049, 7.027]]}}], "notes_on_the_results": {"why_null": "Values of electron_barrier_eV and hole_barrier_eV that aren't known to be sound are left out."}, "run_times": ["starting structure from the learned potential PET-MAD, 2 runs (69 to 81 atoms): 37 to 39 s each on 16 vCPUs (AMD EPYC, Intel Xeon).", "r²SCAN+rVV10 relaxation in our DFT code, 2 runs (69 to 81 atoms): 131 to 226 s each on 16 vCPUs (AMD EPYC).", "r²SCAN+rVV10 single point in our DFT code, 2 runs (69 to 81 atoms): 70 to 80 s each on 60 vCPUs (AMD EPYC).", "r²SCAN+rVV10 single points on the whole and its two parts in our DFT code, 2 runs (69 to 81 atoms): 61 to 130 s each on 16 vCPUs (AMD EPYC).", "single point in r²SCAN+rVV10, in our DFT code, 2 runs (48 to 60 atoms): 50 to 54 s each on 16 vCPUs (Intel Xeon)."]}